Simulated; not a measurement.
{"formula": "C14H12F2MnO6", "space_group": "P2_1/c", "property": "band gap and magnetic moments under pressure", "method": {"name": "r²SCAN+rVV10, from cells of slightly less and more volume with the shape and atoms relaxed, at 0 K", "program": "dft", "known_error": "In our tests of r²SCAN on nine mostly stiff crystals without moments, the gap's dE/d ln V was on average 1.0 eV from the measured one and its dE/dP 7 meV per GPa, though a soft crystal's error per GPa can be many times that, and those tests say nothing of a magnet's slopes."}, "notes": ["Its molecules, chains or layers are only weakly bound to one another, so the modulus, and any slope per GPa, is rough.", "The remaining notes are on the crystal's structure and ground state.", "Without a U, the gap in r²SCAN+rVV10 of a compound with moments on an open d shell can be several times too narrow.", "r²SCAN+rVV10 can choose the wrong magnetic order, or give one to a crystal that really has none."], "structure": {"cell": {"a": 14.227, "b": 6.531, "c": 7.251, "beta": 96.27}, "sites": [["Mn", "2a", 0, 0, 0], ["H", "4e", 0.0731, 0.1184, 0.4032], ["H", "4e", 0.0784, 0.1086, 0.6173], ["H", "4e", 0.2286, 0.0778, 0.9271], ["H", "4e", 0.2489, 0.0734, 0.391], ["H", "4e", 0.394, 0.0915, 0.09], ["H", "4e", 0.4122, 0.0597, 0.5631], ["C", "4e", 0.1329, 0.7454, 0.7984], ["C", "4e", 0.2296, 0.7484, 0.3983], ["C", "4e", 0.27, 0.5603, 0.4539], ["C", "4e", 0.2807, 0.5712, 0.9363], ["C", "4e", 0.3608, 0.5513, 0.5445], ["C", "4e", 0.371, 0.5771, 0.0303], ["C", "4e", 0.4087, 0.7336, 0.5813], ["O", "4e", 0.0742, 0.2046, 0.5132], ["O", "4e", 0.0842, 0.5906, 0.2884], ["O", "4e", 0.1022, 0.5775, 0.729], ["F", "4e", 0.4968, 0.7262, 0.6726]], "relaxed_in": "r²SCAN+rVV10", "starting_structure": "a measured one from the Crystallography Open Database"}, "values": {"gap_slope_with_pressure_meV_per_GPa": -100, "gap_slope_with_log_volume_eV": 1.82, "least_direct_gap_slope_with_log_volume_eV": null, "log_moment_slope_with_log_volume": 0.0, "hydrostatic_bulk_modulus_GPa": 18.1}, "ground_state": {"method": "r²SCAN+rVV10", "program": "dft", "energy_above_hull_meV_per_atom": 206, "band_gap_eV": 2.14, "magnetic_order": "antiferromagnetic"}, "notes_on_the_results": {"notes": ["With 2% less and more volume (steps of 0.02 in ln V), and the shape and atoms relaxed, in the same magnetic order, the pressure changes by +0.40 and −0.33 GPa, which is a bulk modulus of 18.1 GPa. Each 1% of volume changes a by 0.59%, b by 0.21% and c by 0.28%, and the angles too.", "The r²SCAN+rVV10 gap changes by −37 meV when squeezed and by +36 meV when stretched, so dE/d ln V is 1.82 eV and dE/dP is −100.4 meV per GPa.", "The least direct gap is given no slope, since the cell folds the bands of a smaller one.", "The integral of the spin density's size, which is 0.14 μB per atom, changes by +0.01% when squeezed and by −0.01% when stretched, so d ln m/d ln V is 0.00."]}, "run_times": {"this_property": ["r²SCAN+rVV10 relaxation in a fixed cell, 9 runs (70 atoms, 60 k-points, spin-polarised): from 1.8 min (4 steps) to 5.0 min (5 steps) on 16 vCPUs, summing to 26 min.", "r²SCAN+rVV10 single point with band energies, 3 runs (70 atoms, 60 k-points, bands at 37 k-points, spin-polarised): 44 s to 2.9 min each on 16 vCPUs, summing to 4.7 min.", "Together these used 8.3 vCPU-hours."]}}